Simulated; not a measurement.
{"formula": "Cs2Mo3O(PO4)(P2O7)2", "space_group": "P2_1/m", "property": "magnetic ground state among collinear orders", "method": {"name": "r²SCAN+U (U = 2.7 eV on Mo)", "program": "dft", "known_error": "On oxides and halides with a U in our tests, it told rightly whether a magnet has a net moment or is an antiferromagnet in 158 of 184, missed measured ordered moments by 0.3 μB on average, and gave an order to 10 of 11 that really have none. Its competing phases and elements may have used any of our builds. Put on one zero, their energies agreed within 0.13 meV per atom in nine of ten, but about one magnetic run in fifty ended in another state."}, "notes": ["The moments are spins alone, and a site's is that within a sphere whose radius is about 0.4 of its atom's shortest bond. That holds only a third to three quarters of a 4d or 5d ion's spin.", "A label such as Mo1 counts that element's sites, in the structure's order.", "The gap in r²SCAN+U may be too narrow, but a U on Mo or W can also open a gap in a crystal that is really a metal."], "caution": "Some of these results are doubtful; see the notes after them.", "structure": {"cell": {"a": 6.503, "b": 14.585, "c": 9.788, "beta": 105.45}, "sites": [["Cs", "2a", 0, 0, 0], ["Cs", "2e", 0.0474, 0.25, 0.3643], ["Mo", "2e", 0.3745, 0.25, 0.0335], ["Mo", "4f", 0.2818, 0.6266, 0.3569], ["P", "2e", 0.8331, 0.25, 0.9466], ["P", "4f", 0.2661, 0.1017, 0.7349], ["P", "4f", 0.4917, 0.5663, 0.7101], ["O", "2e", 0.06, 0.25, 0.0429], ["O", "2e", 0.6964, 0.25, 0.051], ["O", "2e", 0.7362, 0.25, 0.605], ["O", "4f", 0.0328, 0.0957, 0.6519], ["O", "4f", 0.2096, 0.6629, 0.1465], ["O", "4f", 0.2991, 0.1492, 0.8745], ["O", "4f", 0.3176, 0.0073, 0.3005], ["O", "4f", 0.3454, 0.5023, 0.7805], ["O", "4f", 0.3485, 0.5928, 0.567], ["O", "4f", 0.3955, 0.1363, 0.6359], ["O", "4f", 0.4341, 0.1459, 0.1934]], "relaxed_in": "r²SCAN+U (U = 2.7 eV on Mo)", "starting_structure": "a calculated one from the Materials Project"}, "values": {"magnetic_order": "antiferromagnetic", "kind_of_order_is_decided_in_this_method": true, "net_moment_μB_per_formula_unit": 0.0, "site_moments_μB": {"Mo1": [1.7, -1.7], "Mo2": [1.05, -1.05], "O3": [0.3, -0.3], "O5": [0.03, -0.03]}, "list_of_orders": [{"order": "the ground state's order (spins opposed in none of the Mo2–Mo2 pairs at 3.60 Å, none at 5.03 Å, half of the Mo1–Mo2 pairs at 5.23 Å and none at 6.06 Å)", "energy_meV_per_magnetic_atom": -2.1}, {"order": "spins opposed in none of the Mo2–Mo2 pairs at 3.60 Å, none at 5.03 Å, all of the Mo1–Mo2 pairs at 5.23 Å and none at 6.06 Å", "energy_meV_per_magnetic_atom": -1.7}, {"order": "spins opposed in none of the Mo2–Mo2 pairs at 3.60 Å, all at 5.03 Å, half of the Mo1–Mo2 pairs at 5.23 Å and none at 6.06 Å", "energy_meV_per_magnetic_atom": -0.7}, {"order": "parallel spins", "energy_meV_per_magnetic_atom": 0}, {"order": "spins opposed in all of the Mo2–Mo2 pairs at 3.60 Å, all at 5.03 Å, half of the Mo1–Mo2 pairs at 5.23 Å and half at 6.06 Å", "energy_meV_per_magnetic_atom": 96}]}, "ground_state": {"method": "r²SCAN+U", "program": "dft", "energy_above_hull_meV_per_atom": 6}, "notes_on_the_results": {"notes": ["By their coarse meshes of k-points, the list's energies can be several meV off.", "Spins are parallel out to 5.03 Å, and opposed in half of the Mo1–Mo2 pairs at 5.23 Å and in none at 6.06 Å. The spins form (100) layers 2.1 to 4.1 Å apart, two up and two down. The pairs that O bridges at over 140° are Mo–O–Mo at 3.60 Å (154°), all parallel.", "This is the lowest state found from 25 collinear starts. The list's distances and energies, per Mo, are from rougher runs with fewer k-points, on the structure relaxed from parallel spins. With the full k-points, and relaxed only where that promised a gain, this state lies 2.1 meV per Mo below parallel spins. Relaxing this order promised next to no gain, so its structure is the one to which the parallel start relaxed. The list leaves out further states, from −0.6 up.", "The electrons with a U may settle in several states, and this is the lowest that a search found in this cell."]}}